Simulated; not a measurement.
{"material": "Si₀.₃₄₃₇₅Ge₀.₆₅₆₂₅/Si₀.₅Ge₀.₅ on Si₀.₅Ge₀.₅(110)", "family": "junctions of silicon, germanium and tin", "design": {"substrate": "Si0.5Ge0.5", "face": "110", "first": "Si0.34375Ge0.65625", "second": "Si0.5Ge0.5"}, "junction": "Si₀.₃₄₃₇₅Ge₀.₆₅₆₂₅/Si₀.₅Ge₀.₅ on Si₀.₅Ge₀.₅(110)", "substrate": "Si0.5Ge0.5", "face": "110", "method": "VASP. Each layer is strained to the substrate's lattice and relaxed in r²SCAN+rVV10. Its band edges are HSE06's, plus the shift that spin–orbit coupling gives the valence edge in r²SCAN. A superlattice of the two, relaxed in r²SCAN, lines them up. An alloy's conduction edge is the centre of its lowest unfolded valley. Its valence edge comes from the centre of its cell's three top levels, split again by the standard three-band formula, with its parents' calculated splitting under this strain and the cell's own strength of spin–orbit coupling.", "check_against_measurements": {"summary": "Against 19 measured junctions on (001), the barrier for holes missed by 0.10 eV on average, which passed narrowly. Most were measured by only one laboratory each, 17 have pure silicon as one side, and only three differ in tin, by up to 10%. The four barriers for electrons all join silicon to alloys with at most 35% germanium, so those in germanium-rich or tin alloys are unchecked, as are junctions of germanium with its tin alloys, the (110) face and the gaps.", "properties": {"barrier for holes": {"bar": "met", "least_change_taken_as_resolved": "0.2 eV"}, "barrier for electrons": {"bar": "missed, with only four measured junctions against the six needed, though those were 0.05 eV off on average", "least_change_taken_as_resolved": "0.2 eV"}}}, "limits": "The atoms are at rest and the interfaces abrupt. Each layer is taken as coherent and uniform, whether or not it could be grown so. This method's gaps are mostly too small, by up to about 0.3 eV in cubic III–V compounds, 0.5 in cubic II–VI ones and 0.9 in ZnO, so it can close a narrow gap that is really open. Against the centre of the top levels in cells of 256 atoms, in r²SCAN without spin–orbit coupling, an alloy's valence edge was mostly within 0.04 eV, but up to 0.12 too low in alloys of very unlike anions, whose highest, partly localised level lay up to 0.18 above it. The small cell also mixes the valleys, so the conduction edge can lie 0.3 eV above the cell's lowest level, and is then uncertain by about 0.1.", "definition": "A barrier is the step in energy that a carrier meets in passing from the first layer into the second, as the mean of the superlattice's two interfaces. For electrons it is the second layer's conduction edge less the first's, and for holes the first layer's valence edge less the second's.", "barriers_eV": {"HSE06": {"electrons": -0.061, "holes": 0.165}, "HSE06 with spin–orbit coupling": {"electrons": -0.061, "holes": 0.172}}, "alignment_as_calculated": "of type II, with electrons in the second layer and holes in the first, whose edges lie 0.82 eV apart, though its smaller barrier is near enough to zero for the method's error to change the type", "first_layer": {"material": "Si0.34375Ge0.65625", "cell": "one special quasirandom structure of 32 atoms", "unstrained_a_by_Vegards_law_A": 5.575, "mean_strain_in_plane_percent": -0.61, "strain_along_growth_axis_percent": 0.08, "mean_tensile_stress_in_plane_GPa": -1.0, "mean_bond_lengths_A": {"Ge–Ge": 2.431, "Si–Ge": 2.394, "Si–Si": 2.355}, "band_gap_eV": {"HSE06": 0.945, "HSE06 with spin–orbit coupling": 0.88}, "HSE06_valleys_above_conduction_edge_eV": {"Δ": [0.07, 0.07, 0.0], "X": [0.18, 0.17, 0.1], "L": [0.36, 0.34, 0.24, 0.27], "Γ": [1.12]}, "splitting_of_top_two_valence_bands_from_its_parents_under_this_strain_eV": 0.049, "small_cells_own_highest_level_above_the_valence_edge_eV": -0.01, "structure_before_relaxing": {"cell_A": [[7.836, 0.0, 0.0], [0.0, 11.082, 0.0], [0.0, 0.0, 7.913]], "symbols": ["Ge", "Ge", "Ge", "Si", "Ge", "Ge", "Ge", "Ge", "Si", "Ge", "Ge", "Ge", "Si", "Si", "Ge", "Ge", "Ge", "Ge", "Si", "Ge", "Ge", "Si", "Si", "Ge", "Si", "Si", "Si", "Ge", "Ge", "Ge", "Si", "Ge"], "positions_A": [[0.0, 0.0, 0.989], [0.0, 1.385, 2.967], [1.959, 2.77, 2.967], [1.959, 4.156, 0.989], [0.0, 0.0, 4.946], [0.0, 1.385, 6.924], [1.959, 2.77, 6.924], [1.959, 4.156, 4.946], [0.0, 5.541, 0.989], [0.0, 6.926, 2.967], [1.959, 8.312, 2.967], [1.959, 9.697, 0.989], [0.0, 5.541, 4.946], [0.0, 6.926, 6.924], [1.959, 8.312, 6.924], [1.959, 9.697, 4.946], [3.918, 0.0, 0.989], [3.918, 1.385, 2.967], [5.877, 2.77, 2.967], [5.877, 4.156, 0.989], [3.918, 0.0, 4.946], [3.918, 1.385, 6.924], [5.877, 2.77, 6.924], [5.877, 4.156, 4.946], [3.918, 5.541, 0.989], [3.918, 6.926, 2.967], [5.877, 8.312, 2.967], [5.877, 9.697, 0.989], [3.918, 5.541, 4.946], [3.918, 6.926, 6.924], [5.877, 8.312, 6.924], [5.877, 9.697, 4.946]]}, "structure_after_relaxing": {"cell_A": [[7.836, 0.0, 0.0], [0.0, 11.082, 0.0], [0.0, 0.0, 7.89]], "symbols": ["Ge", "Ge", "Ge", "Si", "Ge", "Ge", "Ge", "Ge", "Si", "Ge", "Ge", "Ge", "Si", "Si", "Ge", "Ge", "Ge", "Ge", "Si", "Ge", "Ge", "Si", "Si", "Ge", "Si", "Si", "Si", "Ge", "Ge", "Ge", "Si", "Ge"], "positions_A": [[-0.017, -0.004, 0.989], [-0.029, 1.411, 2.952], [1.951, 2.82, 2.929], [1.961, 4.215, 0.982], [-0.013, 0.001, 4.928], [-0.027, 1.411, 6.911], [1.987, 2.798, 6.935], [1.936, 4.194, 4.937], [0.008, 5.537, 0.959], [-0.026, 6.889, 2.955], [1.986, 8.281, 2.955], [1.961, 9.696, 0.982], [-0.016, 5.557, 4.96], [-0.028, 6.889, 6.909], [1.928, 8.274, 6.907], [1.965, 9.69, 4.935], [3.937, 0.02, 0.955], [3.944, 1.417, 2.956], [5.883, 2.798, 2.955], [5.873, 4.159, 0.984], [3.933, 0.026, 4.963], [3.945, 1.417, 6.908], [5.852, 2.777, 6.91], [5.9, 4.136, 4.936], [3.908, 5.543, 1.01], [3.945, 6.912, 2.928], [5.854, 8.273, 2.951], [5.877, 9.635, 0.982], [3.934, 5.565, 4.905], [3.944, 6.911, 6.935], [5.904, 8.268, 6.911], [5.872, 9.63, 4.934]]}}, "second_layer": {"material": "Si0.5Ge0.5", "cell": "one special quasirandom structure of 32 atoms", "unstrained_a_by_Vegards_law_A": 5.541, "mean_strain_in_plane_percent": 0.0, "strain_along_growth_axis_percent": -0.19, "mean_tensile_stress_in_plane_GPa": 0.3, "mean_bond_lengths_A": {"Ge–Ge": 2.439, "Si–Ge": 2.397, "Si–Si": 2.359}, "band_gap_eV": {"HSE06": 1.05, "HSE06 with spin–orbit coupling": 0.991}, "HSE06_valleys_above_conduction_edge_eV": {"Δ": [0.02, 0.02, 0.0], "X": [0.17, 0.17, 0.13], "L": [0.42, 0.42, 0.44, 0.44], "Γ": [1.46]}, "splitting_of_top_two_valence_bands_from_its_parents_under_this_strain_eV": 0.0, "small_cells_own_highest_level_above_the_valence_edge_eV": 0.014, "structure_before_relaxing": {"cell_A": [[7.836, 0.0, 0.0], [0.0, 11.082, 0.0], [0.0, 0.0, 7.836]], "symbols": ["Ge", "Si", "Ge", "Ge", "Ge", "Si", "Si", "Si", "Ge", "Ge", "Si", "Ge", "Ge", "Ge", "Ge", "Si", "Si", "Si", "Si", "Ge", "Si", "Si", "Ge", "Si", "Si", "Ge", "Ge", "Ge", "Si", "Ge", "Si", "Si"], "positions_A": [[0.0, 0.0, 0.98], [0.0, 1.385, 2.939], [1.959, 2.77, 2.939], [1.959, 4.156, 0.98], [0.0, 0.0, 4.898], [0.0, 1.385, 6.857], [1.959, 2.77, 6.857], [1.959, 4.156, 4.898], [0.0, 5.541, 0.98], [0.0, 6.926, 2.939], [1.959, 8.312, 2.939], [1.959, 9.697, 0.98], [0.0, 5.541, 4.898], [0.0, 6.926, 6.857], [1.959, 8.312, 6.857], [1.959, 9.697, 4.898], [3.918, 0.0, 0.98], [3.918, 1.385, 2.939], [5.877, 2.77, 2.939], [5.877, 4.156, 0.98], [3.918, 0.0, 4.898], [3.918, 1.385, 6.857], [5.877, 2.77, 6.857], [5.877, 4.156, 4.898], [3.918, 5.541, 0.98], [3.918, 6.926, 2.939], [5.877, 8.312, 2.939], [5.877, 9.697, 0.98], [3.918, 5.541, 4.898], [3.918, 6.926, 6.857], [5.877, 8.312, 6.857], [5.877, 9.697, 4.898]]}, "structure_after_relaxing": {"cell_A": [[7.836, 0.0, 0.0], [0.0, 11.082, 0.0], [0.0, 0.0, 7.821]], "symbols": ["Ge", "Si", "Ge", "Ge", "Ge", "Si", "Si", "Si", "Ge", "Ge", "Si", "Ge", "Ge", "Ge", "Ge", "Si", "Si", "Si", "Si", "Ge", "Si", "Si", "Ge", "Si", "Si", "Ge", "Ge", "Ge", "Si", "Ge", "Si", "Si"], "positions_A": [[0.0, 0.056, 0.978], [-0.028, 1.412, 2.95], [1.974, 2.743, 2.963], [1.99, 4.135, 0.947], [-0.0, -0.003, 4.888], [0.028, 1.412, 6.826], [1.974, 2.744, 6.813], [1.989, 4.134, 4.916], [-0.0, 5.544, 0.978], [0.031, 6.956, 2.951], [1.977, 8.337, 2.963], [1.99, 9.72, 1.009], [0.0, 5.485, 4.888], [-0.031, 6.956, 6.825], [1.976, 8.337, 6.814], [1.989, 9.718, 4.86], [3.918, 0.052, 0.978], [3.946, 1.359, 2.947], [5.862, 2.744, 2.964], [5.846, 4.135, 1.008], [3.918, -0.002, 4.888], [3.89, 1.359, 6.829], [5.862, 2.743, 6.813], [5.847, 4.134, 4.86], [3.918, 5.541, 0.978], [3.887, 6.897, 2.948], [5.86, 8.337, 2.963], [5.846, 9.72, 0.946], [3.918, 5.487, 4.888], [3.949, 6.897, 6.828], [5.859, 8.337, 6.813], [5.847, 9.718, 4.916]]}}, "superlattice_before_relaxing": {"cell_A": [[7.836, 0.0, 0.0], [0.0, 11.082, 0.0], [0.0, 0.0, 31.423]], "symbols": ["Ge", "Ge", "Ge", "Si", "Ge", "Ge", "Ge", "Ge", "Si", "Ge", "Ge", "Ge", "Si", "Si", "Ge", "Ge", "Ge", "Ge", "Si", "Ge", "Ge", "Si", "Si", "Ge", "Si", "Si", "Si", "Ge", "Ge", "Ge", "Si", "Ge", "Ge", "Ge", "Ge", "Si", "Ge", "Ge", "Ge", "Ge", "Si", "Ge", "Ge", "Ge", "Si", "Si", "Ge", "Ge", "Ge", "Ge", "Si", "Ge", "Ge", "Si", "Si", "Ge", "Si", "Si", "Si", "Ge", "Ge", "Ge", "Si", "Ge", "Ge", "Si", "Ge", "Ge", "Ge", "Si", "Si", "Si", "Ge", "Ge", "Si", "Ge", "Ge", "Ge", "Ge", "Si", "Si", "Si", "Si", "Ge", "Si", "Si", "Ge", "Si", "Si", "Ge", "Ge", "Ge", "Si", "Ge", "Si", "Si", "Ge", "Si", "Ge", "Ge", "Ge", "Si", "Si", "Si", "Ge", "Ge", "Si", "Ge", "Ge", "Ge", "Ge", "Si", "Si", "Si", "Si", "Ge", "Si", "Si", "Ge", "Si", "Si", "Ge", "Ge", "Ge", "Si", "Ge", "Si", "Si"], "positions_A": [[7.819, 11.078, 0.989], [7.808, 1.411, 2.952], [1.951, 2.82, 2.929], [1.961, 4.215, 0.982], [7.823, 0.001, 4.928], [7.809, 1.411, 6.911], [1.987, 2.798, 6.935], [1.936, 4.194, 4.937], [0.008, 5.537, 0.959], [7.81, 6.889, 2.955], [1.986, 8.281, 2.955], [1.961, 9.696, 0.982], [7.82, 5.557, 4.96], [7.809, 6.889, 6.909], [1.928, 8.274, 6.907], [1.965, 9.69, 4.935], [3.937, 0.02, 0.955], [3.944, 1.417, 2.956], [5.883, 2.798, 2.955], [5.873, 4.159, 0.984], [3.933, 0.026, 4.963], [3.945, 1.417, 6.908], [5.852, 2.777, 6.91], [5.9, 4.136, 4.936], [3.908, 5.543, 1.01], [3.945, 6.912, 2.928], [5.854, 8.273, 2.951], [5.877, 9.635, 0.982], [3.934, 5.565, 4.905], [3.944, 6.911, 6.935], [5.904, 8.268, 6.911], [5.872, 9.63, 4.934], [7.819, 11.078, 8.88], [7.808, 1.411, 10.842], [1.951, 2.82, 10.819], [1.961, 4.215, 8.873], [7.823, 0.001, 12.818], [7.809, 1.411, 14.802], [1.987, 2.798, 14.826], [1.936, 4.194, 12.827], [0.008, 5.537, 8.85], [7.81, 6.889, 10.846], [1.986, 8.281, 10.845], [1.961, 9.696, 8.872], [7.82, 5.557, 12.85], [7.809, 6.889, 14.799], [1.928, 8.274, 14.798], [1.965, 9.69, 12.825], [3.937, 0.02, 8.846], [3.944, 1.417, 10.846], [5.883, 2.798, 10.845], [5.873, 4.159, 8.874], [3.933, 0.026, 12.853], [3.945, 1.417, 14.799], [5.852, 2.777, 14.8], [5.9, 4.136, 12.827], [3.908, 5.543, 8.901], [3.945, 6.912, 10.819], [5.854, 8.273, 10.841], [5.877, 9.635, 8.873], [3.934, 5.565, 12.796], [3.944, 6.911, 14.825], [5.904, 8.268, 14.802], [5.872, 9.63, 12.825], [0.0, 0.056, 16.759], [7.808, 1.412, 18.731], [1.974, 2.743, 18.744], [1.99, 4.135, 16.728], [0.0, 11.079, 20.669], [0.028, 1.412, 22.607], [1.974, 2.744, 22.594], [1.989, 4.134, 20.697], [7.836, 5.544, 16.759], [0.031, 6.956, 18.732], [1.977, 8.337, 18.744], [1.99, 9.72, 16.79], [0.0, 5.485, 20.669], [7.805, 6.956, 22.606], [1.976, 8.337, 22.595], [1.989, 9.718, 20.641], [3.918, 0.052, 16.759], [3.946, 1.359, 18.728], [5.862, 2.744, 18.744], [5.846, 4.135, 16.789], [3.918, 11.08, 20.669], [3.89, 1.359, 22.61], [5.862, 2.743, 22.594], [5.847, 4.134, 20.641], [3.918, 5.541, 16.759], [3.887, 6.897, 18.729], [5.86, 8.337, 18.744], [5.846, 9.72, 16.727], [3.918, 5.487, 20.669], [3.949, 6.897, 22.609], [5.859, 8.337, 22.594], [5.847, 9.718, 20.697], [0.0, 0.056, 24.579], [7.808, 1.412, 26.552], [1.974, 2.743, 26.565], [1.99, 4.135, 24.549], [0.0, 11.079, 28.49], [0.028, 1.412, 30.428], [1.974, 2.744, 30.414], [1.989, 4.134, 28.518], [7.836, 5.544, 24.579], [0.031, 6.956, 26.553], [1.977, 8.337, 26.565], [1.99, 9.72, 24.611], [0.0, 5.485, 28.49], [7.805, 6.956, 30.427], [1.976, 8.337, 30.415], [1.989, 9.718, 28.462], [3.918, 0.052, 24.579], [3.946, 1.359, 26.549], [5.862, 2.744, 26.565], [5.846, 4.135, 24.61], [3.918, 11.08, 28.49], [3.89, 1.359, 30.431], [5.862, 2.743, 30.415], [5.847, 4.134, 28.462], [3.918, 5.541, 24.579], [3.887, 6.897, 26.55], [5.86, 8.337, 26.564], [5.846, 9.72, 24.548], [3.918, 5.487, 28.49], [3.949, 6.897, 30.429], [5.859, 8.337, 30.415], [5.847, 9.718, 28.518]]}, "superlattice_after_relaxing": {"cell_A": [[7.836, 0.0, 0.0], [0.0, 11.082, 0.0], [0.0, 0.0, 31.423]], "symbols": ["Ge", "Ge", "Ge", "Si", "Ge", "Ge", "Ge", "Ge", "Si", "Ge", "Ge", "Ge", "Si", "Si", "Ge", "Ge", "Ge", "Ge", "Si", "Ge", "Ge", "Si", "Si", "Ge", "Si", "Si", "Si", "Ge", "Ge", "Ge", "Si", "Ge", "Ge", "Ge", "Ge", "Si", "Ge", "Ge", "Ge", "Ge", "Si", "Ge", "Ge", "Ge", "Si", "Si", "Ge", "Ge", "Ge", "Ge", "Si", "Ge", "Ge", "Si", "Si", "Ge", "Si", "Si", "Si", "Ge", "Ge", "Ge", "Si", "Ge", "Ge", "Si", "Ge", "Ge", "Ge", "Si", "Si", "Si", "Ge", "Ge", "Si", "Ge", "Ge", "Ge", "Ge", "Si", "Si", "Si", "Si", "Ge", "Si", "Si", "Ge", "Si", "Si", "Ge", "Ge", "Ge", "Si", "Ge", "Si", "Si", "Ge", "Si", "Ge", "Ge", "Ge", "Si", "Si", "Si", "Ge", "Ge", "Si", "Ge", "Ge", "Ge", "Ge", "Si", "Si", "Si", "Si", "Ge", "Si", "Si", "Ge", "Si", "Si", "Ge", "Ge", "Ge", "Si", "Ge", "Si", "Si"], "positions_A": [[7.826, 11.102, 0.935], [7.807, 1.408, 2.926], [1.949, 2.821, 2.914], [1.964, 4.185, 0.943], [7.821, 0.002, 4.91], [7.808, 1.412, 6.899], [1.987, 2.799, 6.92], [1.935, 4.198, 4.922], [0.017, 5.525, 0.993], [7.811, 6.888, 2.969], [1.982, 8.284, 2.941], [1.964, 9.699, 0.965], [7.818, 5.562, 4.968], [7.808, 6.894, 6.91], [1.928, 8.279, 6.902], [1.964, 9.692, 4.925], [3.927, 0.031, 0.948], [3.944, 1.425, 2.95], [5.885, 2.8, 2.956], [5.873, 4.169, 0.996], [3.933, 0.027, 4.954], [3.945, 1.417, 6.904], [5.851, 2.778, 6.907], [5.9, 4.138, 4.936], [3.901, 5.543, 0.996], [3.942, 6.916, 2.912], [5.855, 8.279, 2.932], [5.871, 9.655, 0.968], [3.935, 5.571, 4.893], [3.944, 6.914, 6.926], [5.904, 8.272, 6.903], [5.871, 9.629, 4.922], [7.818, 11.083, 8.875], [7.807, 1.416, 10.842], [1.95, 2.829, 10.809], [1.961, 4.215, 8.857], [7.819, -0.004, 12.817], [7.807, 1.402, 14.804], [1.991, 2.761, 14.781], [1.937, 4.202, 12.818], [0.008, 5.537, 8.841], [7.809, 6.887, 10.832], [1.985, 8.28, 10.846], [1.96, 9.699, 8.872], [7.817, 5.566, 12.839], [7.804, 6.928, 14.761], [1.934, 8.298, 14.82], [1.968, 9.693, 12.83], [3.936, 0.026, 8.849], [3.944, 1.425, 10.853], [5.884, 2.805, 10.847], [5.873, 4.16, 8.871], [3.937, 0.023, 12.857], [3.947, 1.384, 14.828], [5.846, 2.765, 14.802], [5.897, 4.137, 12.834], [3.907, 5.543, 8.891], [3.944, 6.91, 10.809], [5.853, 8.27, 10.825], [5.876, 9.639, 8.863], [3.936, 5.574, 12.793], [3.949, 6.923, 14.823], [5.898, 8.3, 14.796], [5.868, 9.628, 12.803], [-0.007, 0.032, 16.812], [7.807, 1.414, 18.755], [1.975, 2.74, 18.759], [1.986, 4.164, 16.769], [0.001, 11.079, 20.686], [0.029, 1.411, 22.62], [1.974, 2.742, 22.609], [1.99, 4.126, 20.712], [7.826, 5.557, 16.721], [0.028, 6.956, 18.717], [1.981, 8.334, 18.756], [1.988, 9.718, 16.805], [0.002, 5.48, 20.66], [7.805, 6.952, 22.606], [1.976, 8.333, 22.599], [1.99, 9.717, 20.65], [3.929, 0.042, 16.768], [3.949, 1.353, 18.735], [5.862, 2.742, 18.744], [5.848, 4.124, 16.776], [3.918, 11.081, 20.678], [3.891, 1.36, 22.615], [5.864, 2.742, 22.597], [5.847, 4.129, 20.642], [3.926, 5.538, 16.773], [3.89, 6.892, 18.744], [5.857, 8.332, 18.763], [5.853, 9.701, 16.743], [3.918, 5.48, 20.681], [3.95, 6.894, 22.618], [5.86, 8.334, 22.602], [5.847, 9.721, 20.709], [0.0, 0.052, 24.585], [7.808, 1.408, 26.552], [1.975, 2.734, 26.575], [1.991, 4.133, 24.564], [0.003, 11.085, 28.491], [0.029, 1.42, 30.426], [1.969, 2.778, 30.456], [1.987, 4.126, 28.526], [7.836, 5.544, 24.589], [0.032, 6.96, 26.566], [1.978, 8.34, 26.564], [1.991, 9.719, 24.61], [0.002, 5.477, 28.5], [7.809, 6.918, 30.468], [1.97, 8.314, 30.392], [1.987, 9.719, 28.458], [3.919, 0.048, 24.577], [3.948, 1.352, 26.544], [5.862, 2.737, 26.565], [5.847, 4.133, 24.614], [3.916, 11.084, 28.488], [3.889, 1.392, 30.403], [5.868, 2.753, 30.414], [5.85, 4.131, 28.457], [3.919, 5.539, 24.59], [3.888, 6.898, 26.56], [5.86, 8.341, 26.58], [5.847, 9.717, 24.557], [3.917, 5.477, 28.493], [3.946, 6.885, 30.432], [5.866, 8.307, 30.42], [5.85, 9.72, 28.539]]}, "run_times": ["r²SCAN+rVV10 relaxation of a strained layer in VASP, 2 runs (32 atoms): 837 to 2,271 s each on 16 vCPUs (AMD EPYC).", "r²SCAN and HSE06 levels of a strained layer in VASP, 2 runs (32 atoms): 1,594 to 2,494 s each on 16 vCPUs (AMD EPYC, Intel Xeon).", "r²SCAN levels of a strained layer, without and with spin–orbit coupling, in VASP, 2 runs (32 atoms): 522 to 896 s each on 16 vCPUs (AMD EPYC, Intel Xeon).", "r²SCAN relaxation of the superlattice in VASP (128 atoms): 1,441 s on 60 vCPUs (AMD EPYC)."]}